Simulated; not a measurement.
{"title": "Ir dissolved in Nb", "series": ["Guests in Nb, between the sites", "Guests in Nb, on the host's site", "Ir in elemental metals, between the sites", "Ir in elemental metals, on the host's site"], "method": "Plane-wave PAW DFT in our DFT code, in a neutral periodic cell of the ideal crystal, of fixed size, at 0 K, with no zero-point energy or spin–orbit coupling. The learned potential PET-OMat-S 1.0 proposed starting structures, and gives none of the values. r²SCAN relaxed them with quicker settings: a 2×2×2 k-mesh, a smearing of 0.2 eV, coarser grids, larger cores for a host's late metals, and plane waves that fade out around 390 eV. r²SCAN's energies are single points at those structures, on a 5×5×5 mesh (interpolated from a coarser one) with that cutoff at 570 eV and a search for lower electronic and magnetic states, and are extrapolated from a smearing of 0.1 eV to none. PBEsol, RPBE and optB86b-vdW gave single points on the coarse mesh, with spin only where r²SCAN has moments and with those structures stretched to each one's own lattice, and take r²SCAN's correction for the mesh.", "definitions": "A solution energy is that of putting one guest atom in the crystal, and is positive where that costs energy. The guest comes from face-centred cubic Ir. A removed host atom joins the host. A relaxation volume is by how much the defect would swell a free crystal, from the cell's pressure. The strain energy is roughly what that swelling would take off the solution energy, and hasn't been taken off. A route's highest saddle includes the making of any vacancy, and so is its activation energy in equilibrium, along its easiest direction. Routes and sites that aren't listed aren't compared, and may be lower.", "known_errors": "These solution energies haven't been checked against measurements. Fast diffusers' activation energies in Ti and Zr were on average 24% off the measured ones. That misses our mark for the values. In metals, solutes' activation energies by vacancies were on average 6% off the measured ones, and their differences 74%. That misses our mark for the differences. In tests, a final mesh 1.6 times as dense moved 9 solution energies by 0.03 eV on average (0.9% of their size, and 0.06 eV at most). Cells of twice the size moved 15 solution energies by 0.05 eV on average (1.4% of their size, and 0.19 eV at most). VASP in our DFT code's place moved 9 solution energies by 0.01 eV on average (0.3% of their size, and 0.03 eV at most).", "host": {"name": "Nb", "structure": "body-centred cubic", "space_group": "Im-3m (229)", "r²SCAN lattice constants, Å": [3.304, 3.304, 3.304], "r²SCAN bulk modulus, GPa": 175, "supercell": "108 sites, at least 14.02 Å from their images"}, "sites": {"on the Nb site": {"solution energy, eV": {"r²SCAN": -1.96, "PBEsol": -1.78, "RPBE": -1.75, "optB86b-vdW": -1.8}, "agreement": "r²SCAN, PBEsol, RPBE and optB86b-vdW put it from -1.96 to -1.75 eV, a spread of 11% of r²SCAN's value.", "in r²SCAN": {"guest's nearest atoms' distances, Å": {"Nb": [2.82, 2.82, 2.82, 2.82, 2.82, 2.82, 2.83, 2.83, 3.29, 3.29, 3.29, 3.29, 3.29, 3.29]}, "guest's Bader charge, e": -1.97, "guest's Bader volume, Å³": 23.6, "guest's moment, μB": 0.0, "relaxation volume, Å³": -5.5, "those distances in the perfect crystal, Å": {"Nb": [2.86, 2.86, 2.86, 2.86, 2.86, 2.86, 2.86, 2.86, 3.3, 3.3, 3.3, 3.3, 3.3, 3.3]}, "guest's distance from the site, Å": 0.0, "largest move of a host atom, Å": 0.04, "strain energy of the fixed cell, eV": 0.01, "atoms around the guest (x y z from it, Å)": "Nb -1.63 -1.63 1.63; Nb 1.63 1.63 -1.63; Nb 1.63 1.63 1.63; Nb 1.63 -1.63 -1.63; Nb -1.63 1.63 1.63; Nb -1.63 1.63 -1.63; Nb -1.63 -1.63 -1.63; Nb 1.63 -1.63 1.63; Nb 0.00 3.29 0.00; Nb 3.29 0.00 0.00; Nb 0.00 0.00 -3.29; Nb -3.29 0.00 0.00; Nb 0.00 0.00 3.29; Nb 0.00 -3.29 0.00"}}, "added, as an interstitial": {"solution energy, eV": {"r²SCAN": 1.7, "PBEsol": 2.29, "RPBE": 1.9, "optB86b-vdW": 2.15}, "agreement": "r²SCAN, PBEsol, RPBE and optB86b-vdW put it from 1.70 to 2.29 eV, a spread of 35% of r²SCAN's value.", "in r²SCAN": {"form": "The guest lies off the sites, 1.24 Å from the nearest. Empty or shared site: Nb (1.2 Å from the guest). An atom of Nb lies off the sites, 2.36 Å from the guest.", "guest's nearest atoms' distances, Å": {"Nb": [2.36, 2.42, 2.56, 2.71, 2.71, 2.92, 2.94]}, "guest's Bader charge, e": -1.89, "guest's Bader volume, Å³": 22.2, "guest's moment, μB": 0.0, "relaxation volume, Å³": 24.7, "atoms around the guest (x y z from it, Å)": "Nb 1.64 0.52 -1.62; Nb -1.11 -1.84 1.11; Nb -0.93 2.18 0.95; Nb -2.57 0.26 -0.82; Nb 0.83 0.26 2.57; Nb -0.76 -1.38 -2.46; Nb 2.48 -1.38 0.77; Nb -0.76 1.90 -2.48; Nb 2.48 1.90 0.77; Nb 0.86 -3.03 -0.84", "strain energy of the fixed cell, eV": 0.17}}}, "compared": {"lowest of these sites": {"r²SCAN": "Nb site", "PBEsol": "Nb site", "RPBE": "Nb site", "optB86b-vdW": "Nb site"}, "each route's highest saddle over the guest on its lowest site, eV": {"as an interstitial": {"r²SCAN": 3.71, "PBEsol": 4.14, "RPBE": 3.7, "optB86b-vdW": 4.01}, "by vacancies": {"r²SCAN": 4.52, "PBEsol": 4.57, "RPBE": 4.15, "optB86b-vdW": 4.43}}, "lowest of these routes": {"r²SCAN": "as an interstitial", "PBEsol": "as an interstitial", "RPBE": "as an interstitial", "optB86b-vdW": "as an interstitial"}}, "run_times": ["r²SCAN relaxation of the perfect supercell, in our DFT code (108 atoms): 98 s on 16 vCPUs (AMD EPYC).", "r²SCAN single points at the full cutoff, on the fine mesh with a search for lower electronic states, and on the coarse mesh, in our DFT code, 5 runs (108 to 109 atoms): 44 to 55 s each on one H100.", "single points in PBEsol, RPBE, optB86b-vdW, in our DFT code, 3 runs (108 to 109 atoms): 13 to 35 s each on one H100.", "relaxations of a reference crystal or molecule in each functional, in our DFT code, 4 runs (1 atoms): 7 to 12 s each on 8 vCPUs (AMD EPYC).", "a search for single sites' forms with the learned potential PET-OMat-S 1.0, which only proposes structures (108 atoms): 67 s on 4 vCPUs (AMD EPYC).", "r²SCAN relaxations of one site, in our DFT code (108 atoms): 271 s on 8 vCPUs (AMD EPYC 9755).", "a search for forms and paths with the learned potential PET-OMat-S 1.0, which only proposes structures (109 atoms): 263 s on 8 vCPUs (Intel Xeon).", "a stretch of the search for the lowest path, which is many r²SCAN relaxations and elastic bands, in our DFT code (109 atoms): 445 s on one H100."]}